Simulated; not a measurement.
{"formula": "TiCrGeC", "space_group": "P-3m1", "property": "magnetocrystalline anisotropy and orbital moments", "method": {"name": "r²SCAN with spin–orbit coupling, in the projected form, by second variation, summed by tetrahedra", "program": "dft", "known_error": "On 20 ferromagnetic metals in our tests, given their measured structures and orders, it had the measured easy direction for 16 and the anisotropy constant within a factor of two for 10, but another order can reverse its sign. r²SCAN has no unique form for spins that can tilt. On 60 random magnets with small cells, in the DFT code but with smearing, older PAW data and coarser k-meshes, the spin–orbit part in its multicollinear form, which we trust less, differed from the projected form's by a median of 21%, and had the other sign for 6. In the projected form, second variation came within 10% of self-consistent runs for 56 of the 58 of those that had both."}, "notes": ["In the calculated order, spins are opposed in all of the Cr–Cr pairs at 2.68 Å and in none at 3.06 Å. The real crystal's pattern can be another.", "The anisotropy is for 0 K, and includes the dipolar energy. We haven't tested the orbital moments against measurements.", "The remaining notes are on the crystal's structure and ground state.", "r²SCAN puts the magnetic metals Cr, Fe and Co too low in energy beside many of their compounds, so one that has been made can seem unstable, most of all where that element is among its competing phases.", "r²SCAN can give a metal moments that are too large, or that the real one lacks, and can choose the wrong order."], "values": {"anisotropy_constant_MJ_per_m3": -0.17, "anisotropy_energy_meV_per_magnetic_atom": -0.053, "easy_plane_at_right_angles_to": "c", "direction_is_clear_of_the_k_point_error": true, "orbital_moments_μB": {"spins along c": {"Cr": -0.013}, "spins along a": {"Cr": -0.01}}}, "structure": {"cell": {"a": 3.059, "c": 12.531}, "sites": [["Ti", "2d", "1/3", "2/3", 0.0928], ["Cr", "2d", "1/3", "2/3", 0.4197], ["Ge", "2d", "1/3", "2/3", 0.7417], ["C", "1a", 0, 0, 0], ["C", "1b", 0, 0, 0.5]], "relaxed_in": "r²SCAN", "starting_structure": "a calculated one, made by putting other elements into a structure from the Materials Project or the Crystallography Open Database and relaxing it with the learned potential PET-OMat"}, "ground_state": {"method": "r²SCAN", "program": "dft", "energy_above_hull_meV_per_atom": 28, "magnetic_order": "antiferromagnetic"}, "notes_on_the_results": {"notes": ["Spin–orbit coupling is added to the collinear state by second variation. In r²SCAN the spin moments within atomic spheres are Ti ±0.03, Cr ±2.06, Ge ±0.04 μB.", "The spins lie in the plane at right angles to c. Along c they cost 0.053 meV per magnetic atom more, so K = −0.168 MJ/m³, to within about 0.024 from the k-points and how they are summed.", "In meV per magnetic atom, the energy along a less that along c is made of +0.028 from spin–orbit coupling in second variation with smearing, −0.001 from removing the smearing and −0.080 from the dipolar fields between the atoms (without a sample's shape). Half the change in each element's spin–orbit energy is Ti +0.002, Cr +0.030, Ge −0.003, C −0.001. That splits what two elements cause together equally between them, and would add up to the first part if second order were exact.", "Orbital moments are means over a site's atoms, projected on orthogonalised (Löwdin) atomic orbitals, in second variation, and positive where parallel to the atom's spin.", "The dipolar part is summed over the spin density of the run without spin–orbit coupling. It leaves out each atom's field on itself, taking an atom to be all the points that lie nearest to it. With touching spheres as the atoms, it would be −0.077 meV per magnetic atom, in place of −0.080.", "In its projected form, r²SCAN sees the spin density only along the direction that is being tested, so a tilt of the spins away from that direction has no exchange field.", "The finest k-mesh has 11,664 points. The directions' energies are summed on it by tetrahedra, which have no smearing but converge more slowly with the k-mesh. The density, the spin and orbital moments and the elements' shares have a Gaussian smearing of 0.1 eV. The PAW data and the cutoff, of 528 eV, are the defaults of the DFT code."]}, "run_times": {"this_property": ["r²SCAN single point (8 atoms, 432 k-points, spin-polarised): 15 s on 4 vCPUs (Intel Xeon).", "NumPy and SciPy, dipolar sum over the spin density: 3 s on 4 vCPUs (Intel Xeon).", "r²SCAN single point with force-theorem magnetic anisotropy, continued from the converged state, 2 runs (8 atoms, 432 k-points, spin-polarised): 2.3 min (3,456-point k-mesh for the non-self-consistent bands) and 8.5 min (11,664-point k-mesh for the non-self-consistent bands) on 4 vCPUs (Intel Xeon).", "Together these used 45 vCPU-minutes."]}}